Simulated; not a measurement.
{"formula": "Zr5NiSb3", "space_group": "P6_3/mcm", "property": "vacancy", "of": {"defect": "Sb vacancy", "ends_as": "Ni on Sb's site beside a vacancy of Ni", "charge": 0}, "method": {"name": "r²SCAN supercell, relaxed in a fixed cell", "program": "dft", "known_error": "In 25 pure metals the vacancy's energy was 0.3 eV from the measured one on average and up to 1.1 eV off; no alloy or metallic compound was checked, and of magnetic compounds only two oxides, whose O vacancies were 0.3 and 0.9 eV too high."}, "notes": ["It is in a supercell of 54 atoms that repeats every 10.4 Å.", "In the compound the chemical potential of Sb is at most its element's, and wherever it is lower, the vacancy costs less by as much.", "The values leave out spin–orbit coupling."], "structure": {"cell": {"a": 8.613, "c": 5.785}, "sites": [["Zr", "4d", "1/3", "2/3", 0], ["Zr", "6g", 0.2553, 0, 0.25], ["Ni", "2b", 0, 0, 0], ["Sb", "6g", 0.6115, 0, 0.25]], "relaxed_in": "r²SCAN", "starting_structure": "a calculated one from the Materials Project"}, "values": {"formation_energy_with_its_atom_put_in_its_element_eV": 2.91, "the_same_with_no_atom_moved_eV": 4.21, "element_as": "rhombohedral Sb (space group R-3m)", "change_of_net_moment_muB": 0.0}, "ground_state": {"method": "r²SCAN", "program": "dft", "energy_above_hull_meV_per_atom": 0, "magnetic_order": "none"}, "notes_on_the_results": {"notes": ["Relaxing moves the nearest atoms: 9 Zr by 0.03 to 0.21 Å inwards; 2 Sb by 0.07 Å inwards on average. One Ni atom moves into the empty site and leaves its own, so the defect is an antisite beside a vacancy of Ni. The distances that shorten by 0.4 Å or more, to under 3.6 Å, are 2 Ni–Zr from 4.97 to 2.86 Å, 1 Zr–Zr from 3.81 to 3.37 Å, 1 Ni–Zr from 6.57 to 2.98 Å, 2 Ni–Zr from 5.75 to 3.12 Å, 1 Ni–Zr from 4.86 to 3.32 Å and 1 Ni–Sb from 5.46 to 3.13 Å.", "A learned potential (PET-OMat) gave DFT its first guess, and found no other low minimum by pushing the atoms around this vacancy. The potential also relaxed nearby atoms of other elements into the empty site. Only its lowest result was a further starting structure for DFT, with one Ni moved in from 3.6 Å away. That led to the lowest form. A form with the site still empty could persist behind a barrier, which wasn't calculated. Such a search can miss a still lower form. Also relaxed: the same site from its first guess, 1.15 eV higher (its largest move is Sb's 0.12 Å)."]}, "run_times": {"this_property": ["The learned potential PET-OMat, relaxations of a supercell with a vacancy (53 atoms, 1 defect position): 27 s on 16 vCPUs (AMD EPYC).", "r²SCAN relaxation in a fixed cell (53 atoms, 3×3×3 k-mesh, 5 steps): 82 s on 16 vCPUs (AMD EPYC).", "r²SCAN single point, 5 runs: from 21 s (18 atoms, 384 k-points) to 3.7 min (53 atoms, 3×3×3 k-mesh, spin-polarised) on 16 vCPUs (AMD EPYC), summing to 11 min.", "r²SCAN single point (18 atoms, 81 k-points): 15 s on 4 vCPUs (AMD EPYC).", "r²SCAN relaxation in a fixed cell, 2 runs (3×3×3 k-mesh): 5.5 min (54 atoms, 5 steps) and 5.5 min (53 atoms, 6 steps) on 16 vCPUs (Intel Xeon).", "r²SCAN single point, 3 runs (53 atoms): from 2.6 min (128 k-points) to 4.0 min (3×3×3 k-mesh, spin-polarised) on 16 vCPUs (Intel Xeon), summing to 9.7 min.", "Together these used 9.0 vCPU-hours.", "Its runs, timed or not, include those on the perfect crystal, but not any shared ones behind its element's energy.", "Besides those, the learned potential PET-OMat, relaxations with an atom of another element moved into the empty site: 8 min on 16 vCPUs (AMD EPYC), for 64 vacancies at once."]}}